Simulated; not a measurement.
{"formula": "CeB6", "space_group": "Pm-3m", "property": "the elastic constants, and the bulk, shear and Young's moduli", "method": {"name": "small strains, starting from the crystal as relaxed in optB88-vdW", "program": "VASP 6.6.1", "run_in": "optB88-vdW", "as_run": ["VASP strained the relaxed crystal, in optB88-vdW."], "in_general": "The cell is strained slightly along each independent direction, its atoms are relaxed, and the elastic constants are read from the stresses, in the ground state's own method and magnetic order. The moduli are Hill's means for a dense polycrystal at 0 K. They say how a perfect crystal gives at first, and nothing of when it yields or breaks. Our DFT code, VASP or ABINIT gives the forces and stresses, and our own scripts fit the constants to them. Outside our DFT code they also relax the atoms, and they correct VASP's stress for its cutoff."}, "notes": ["VASP strained the relaxed crystal, in optB88-vdW."], "values": {"bulk_modulus_in_GPa": 169, "shear_modulus_in_GPa": 123, "Young's_modulus_in_GPa": 297}, "structure": {"cell": {"a": 4.123}, "sites": [["Ce", "1a", 0, 0, 0], ["B", "6f", 0.1985, 0.5, 0.5]], "relaxed_in": "optB88-vdW", "starting_structure": "a measured one from the Crystallography Open Database"}, "notes_on_the_results": {"notes": ["Elastic constants in GPa (atoms relaxed under strains of about 2%, averaged over magnetic domains): C₁₁ = 474, C₁₂ = 16.1, C₄₄ = 78.9.", "A polycrystal, by Hill's mean: bulk modulus 169 GPa, shear modulus 123 GPa, Young's modulus 297 GPa, Poisson's ratio 0.21."]}, "run_times": {"this_calculation": ["The learned potential PET-OMat, finite-difference Hessian to precondition DFT's relaxation, 5 runs (14 atoms): 10 to 12 s each on 4 vCPUs (AMD EPYC), summing to 56 s.", "VASP, optB88-vdW relaxation in a fixed cell for the elastic constants, 5 runs (14 atoms, 1,372 k-points, spin-polarised): from 8.5 min (2 steps) to 50 min (3 steps) on 16 vCPUs, summing to 2.0 h.", "Together these used 32 vCPU-hours."]}}